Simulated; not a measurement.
{"formula": "MgB7", "space_group": "Imma", "property": "relaxed structure and formation energy", "method": {"name": "r²SCAN", "program": "dft", "known_error": "On alloys and other crystals with few anions or none in our tests, it missed measured formation enthalpies by 0.05 eV per atom and volumes by 1.5% on average."}, "notes": ["A learned potential took the relaxation's first steps, and DFT finished it. No distortion of lower symmetry was looked for, except any that an order of spins or orbitals brings, so the crystal may be unstable against one.", "The hull is built from a list of measured and predicted phases of these elements, in the same method. Most of those were relaxed by a learned potential and then loosely by DFT, which in a few left the potential's cell as it was.", "A label such as Mg1 counts that element's sites, in the structure's order.", "The formation energy is relative to hcp Mg and α-rhombohedral B.", "Our list of phases has no other structure of this formula, so none was compared.", "The gap in r²SCAN is typically 20 to 30% too narrow, by our tests."], "values": {"formation_energy_eV_per_atom": -0.16, "energy_above_hull_meV_per_atom": 0, "cohesive_energy_eV_per_atom": 5.79, "band_gap_eV": 1.69, "gap_is_direct": false, "least_direct_gap_eV": 2.02, "density_g_per_cm3": 2.64, "volume_Å3_per_atom": 7.87, "magnetic_order": "none", "dimensions_of_bonding": 3, "is_polar": false, "nearest_neighbours_Å": {"B–B": 1.74, "Mg–B": 2.17}, "neighbours": {"Mg1": "12 B (4 at 2.17, 4 at 2.37 and 4 at 2.45 Å) [4 more B at 2.82 Å]", "Mg2": "16 B (2 at 2.33 and 14 at 2.70 to 2.89 Å, the nearest two 58° apart) [4 more B at 3.23 Å]", "B1": "6 B (3 at 1.79, 2 at 1.82 and 1 at 1.84 Å) and 2 Mg at 2.37 Å", "B2": "3 B (2 at 1.74 and 1 at 1.79 Å) and 3 Mg (2 at 2.17 and 1 at 2.33 Å)", "B3": "6 B at 1.75 to 1.84 Å and 3 Mg (2 at 2.82 and 1 at 2.89 Å)", "B4": "6 B at 1.78 to 1.85 Å and 2 Mg at 2.70 and 2.84 Å", "B5": "6 B at 1.74 to 1.84 Å and 2 Mg at 2.45 and 2.76 Å"}, "shortest_distances_of_other_pairs_Å": {"Mg–Mg": 2.98}, "lowest_mixture_of_other_formulas": [{"formula": "Mg2B25", "space_group": "P-4n2", "share_of_atoms": 0.596, "formation_energy_eV_per_atom": -0.1, "structure_is_by_analogy": true}, {"formula": "MgB4", "space_group": "Pnma", "share_of_atoms": 0.404, "formation_energy_eV_per_atom": -0.174, "structure_is_from": "the Materials Project"}], "energy_above_that_mixture_meV_per_atom": -30}, "measured": ["Measured at an unlisted temperature: a = 5.977 Å, b = 10.478 Å and c = 8.124 Å (Pediaditakis et al., Inorganic Chemistry, 2010; COD 4317141). The relaxed volume is 1.0% smaller. In the measured cell, the relaxed fractional coordinates put every atom within 0.01 Å of its measured place.", "Measured: band gap 1.9 eV (single crystal, UV-vis spectroscopy).", "Measured: density 2.59 g/cm³ (MgAlB14 type, powder).", "Measured: volume 7.95 Å³/atom (293 K, diffraction)."], "structure": {"cell": {"a": 5.957, "b": 10.436, "c": 8.1}, "sites": [["Mg", "4c", 0.25, 0.25, 0.25], ["Mg", "4e", 0, 0.25, 0.6348], ["B", "8h", 0, 0.0825, 0.1761], ["B", "8h", 0, 0.1411, 0.3843], ["B", "8h", 0, 0.1662, 0.9755], ["B", "16j", 0.1557, 0.0637, 0.8368], ["B", "16j", 0.2468, 0.078, 0.0447]], "relaxed_in": "r²SCAN", "before_relaxation": {"source": "a measured one from the Crystallography Open Database", "space_group": "Imma", "cell": {"a": 5.977, "b": 10.478, "c": 8.124}, "sites": [["Mg", "4c", 0.25, 0.25, 0.25], ["Mg", "4e", 0, 0.25, 0.6343], ["B", "8h", 0, 0.0826, 0.1761], ["B", "8h", 0, 0.1413, 0.3845], ["B", "8h", 0, 0.1664, 0.975], ["B", "16j", 0.156, 0.0635, 0.8364], ["B", "16j", 0.2472, 0.078, 0.0446]]}}, "notes_on_the_results": {"notes": ["The relaxed crystal is itself among the listed phases, one from the Materials Project, and the Materials Project or the COD lists a sample in its space group.", "No moments survive from a start with parallel spins.", "The band gap is indirect, from a point near k = (0.17, 1, 0) to a point near k = (0.27, 0, 0.15). The least direct gap lies at a point near k = (0.21, 0, 0.1). Here k is in the reciprocal axes of the conventional cell."]}, "run_times": {"relaxation_and_ground_state": ["The learned potential PET-MAD, first guess at the structure, which DFT may not use (32 atoms): 10 s on 4 vCPUs (AMD EPYC).", "r²SCAN single point, 2 runs (32 atoms): 10 s (160 k-points) and 18 s (45 k-points, spin-polarised) on 4 vCPUs.", "r²SCAN relaxation (32 atoms, 45 k-points, 8 steps): 6 s on one H100 GPU.", "r²SCAN single point with band energies, 2 runs (32 atoms, 45 k-points): 11 s (bands at 39 k-points) and 22 s (bands at 67 k-points) on 4 vCPUs.", "r²SCAN single point with band energies (32 atoms, 45 k-points, bands at 50 k-points): 6 s on 16 vCPUs (AMD EPYC).", "Together these used 6.3 vCPU-minutes and 6 s of an H100."]}}